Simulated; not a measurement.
{"formula": "FeRh2Zn", "space_group": "P4/mmm", "property": "orbital make-up of the electronic states", "method": {"name": "r²SCAN, with Löwdin's projections of the states", "program": "our DFT code", "known_error": "In our tests on 61 crystals, our DFT code and VASP agreed within 0.05 eV on a centre and 1 point on a share nine times in ten, but another choice of orbitals often changes a share by 10 to 60% of itself, and typically moves a centre by 0.1 eV, or by 0.3 for an early metal's d and 0.7 for a metal's p."}, "notes": ["Our DFT code projects the states on free atoms' orbitals, made orthogonal by Löwdin's method, and our own script averages over energy, so counts and shares are approximate.", "A shell's centre is the mean energy of the middle 80% of its filled states, over all its element's atoms, and its marks are the means around their 10% and 90% points. Its count includes its share of the bonds, so a formally empty shell has one too.", "In our tests against measurement (in arXiv:1505.05245 and arXiv:2007.11150), r²SCAN put the d states of Zn and Cd 1.6 to 3.2 eV too high.", "Energies are from the Fermi level, and states are counted down to −12 eV, or −17 for Zn 3d. A shell may have gaps between its marks, so its centre is a mean and needn't be a level. Weight in a distant band can pull a mark far out, and the centre too.", "Densities of states are of both spins, and are converged to about 5%, except beside narrow peaks and in dips. Those at the Fermi level are averaged over about 0.1 eV, so beside a steep edge they take in its tail.", "The rest of the states lies in shells that aren't named, such as most elements' outer s, or in no orbital, as between the atoms. Most metals' empty p shells aren't projected on, so their neighbours' counts and shares take in part of that weight.", "The remaining notes are on the crystal's structure and ground state.", "r²SCAN can give a metal moments that are too large, or that the real one lacks, and can choose the wrong order."], "structure": {"cell": {"a": 2.993, "c": 5.946}, "sites": [["Fe", "1a", 0, 0, 0], ["Rh", "2h", 0.5, 0.5, 0.2459], ["Zn", "1b", 0, 0, 0.5]], "relaxed_in": "r²SCAN", "starting_structure": "a calculated one from the Open Quantum Materials Database"}, "values": {"filled_shells": {"Fe 3d": {"electrons_per_atom": 6.4, "centre_eV": -3.64, "lower_mark_eV": -5.3, "upper_mark_eV": -1.3}, "Rh 4d": {"electrons_per_atom": 8.6, "centre_eV": -2.4, "lower_mark_eV": -4.9, "upper_mark_eV": -0.7}, "Zn 3d": {"electrons_per_atom": 10.0, "centre_eV": -6.88, "lower_mark_eV": -7.2, "upper_mark_eV": -5.9}}, "states_at_the_fermi_level_per_eV_per_atom": 0.22, "mean_states_per_eV_per_atom_in_ranges_from_the_fermi_level": {"−1.5 to 0 eV": 1.08, "−0.3 to 0 eV": 0.38, "0 to 0.3 eV": 0.17, "0 to 1.5 eV": 0.56}, "shares_at_the_fermi_level_percent": {"Rh 4d": 57, "Fe 3d": 12, "Zn 3d": 1, "the rest": 30}, "states_at_the_fermi_level_per_eV_per_atom_of_its_element": {"Fe 3d": 0.1, "Rh 4d": 0.25, "Zn 3d": 0.011}}, "ground_state": {"method": "r²SCAN", "program": "our DFT code", "energy_above_hull_meV_per_atom": 0, "magnetic_order": "ferromagnetic"}, "notes_on_the_results": {"notes": ["Within 1.5 eV of the Fermi level the density of states, per eV and atom and averaged over about 0.1 eV, is highest (1.56) at −0.80 eV. Within 1.5 eV of the Fermi level it is lowest (0.16) at +0.30 eV."]}, "run_times": {"this_property": ["Our DFT code, r²SCAN single point with density of states (4 atoms, 864 k-points, 5,324-point k-mesh for the density of states, spin-polarised): 52 s on 4 vCPUs (AMD EPYC)."]}}